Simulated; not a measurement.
{"material": "amorphous SiO₂/largely crystalline HfO₂ with an oxide layer of 75% Dy and 25% Nb", "family": "dipole layers between amorphous silica and largely crystalline hafnia", "design": {"dopant": "Dy", "codopant": "Nb", "share": 25}, "added_cations_1e14_per_cm2": {"Dy": 5.44, "Nb": 1.81}, "method": "Learned potentials made this structure. NEP89 quenched the two films, and PET-MAD relaxed them, and then, with every mass set to 25 u, melted the middle of the stack at 5000 K, held it at 3200 K for 4.5 ps, cooled it to 1400 K in 9 ps and then to 100 K, and relaxed it. r²SCAN in our DFT code at 500 eV (PAW, Γ point, dipole correction) then relaxed it for up to 12 steps, towards 0.12 eV/Å. Atoms tagged 0 stayed where the potentials put them, and those tagged 2 moved as one body. The undoped stacks' and crystalline oxides' values were calculated beforehand in our DFT code, with the same PAW files. A threshold shift is the vacuum step of a blank, which is the same stack with a layer of HfO₂, less this stack's. The learned potential is poor for open 4f shells, so it melted Y in place of Dy, and only the DFT relaxation tells the two apart. There Dy is trivalent, with its 4f electrons held in the core, so their levels are left out of the gap.", "check_against_measurements": "This method missed its check: for six elements, differences between mean shifts were 0.32 V off, where 0.25 was allowed and predicting no change gives 0.44. That supports a large change's direction, and not its size. The other quantities are unchecked. Measured with Dy alone, in other stacks: about −0.25 V from a 1 nm cap, of which an unknown share reached the interface (Van Elshocht et al., Journal of Vacuum Science and Technology B 27, 209, 2009). No measured shift was compared for Nb.", "limits": "There is no silicon channel, gate metal or fixed charge, and the layer was put at the interface by hand. The potentials have no explicit long-range electrostatics. PET-MAD's energies favour large dipoles more than r²SCAN's do, so it probably exaggerates differences between layers. The slab's free faces can set its gap. The melt's height is fixed by an assumed volume for each oxide, which the added thickness mostly repeats.", "note": "This is one small glass. Its step scatters from glass to glass by 0.6 to 1.2 V, depending on the layer, so only the mean of many is a prediction. A state's shares are as our DFT code divides it among the atoms, and another division would give other shares.", "caution": "Some of these results are doubtful; see the notes after them.", "zero_of_the_shifts": "The blank only adds HfO₂ to HfO₂, which should shift nothing, yet its vacuum step lies 0.26 ± 0.05 V from that of the stack with no layer, for an unknown cause. So the zero of these shifts is unsure by about that much, and those from the blank were mostly more negative than the measured ones.", "threshold_shift_of_all_cells_V": {"mean": -0.32, "standard_error": 0.066, "cells": 128, "mean_from_the_stack_with_no_layer": -0.056}, "r2SCAN": {"vacuum_step_hafnia_less_silica_eV": -1.607, "slab_gap_eV": 4.022, "highest_filled_state_shares": {"O": 0.94, "Si": 0.04, "Hf": 0.0, "Dy": 0.01, "Nb": 0.0}, "lowest_empty_state_shares": {"O": 0.36, "Si": 0.01, "Hf": 0.05, "Dy": 0.05, "Nb": 0.53}, "threshold_shift_V": -0.07, "largest_force_left_eV_per_angstrom": 0.321, "dopants": {"Dy": {"effective_coordination_number": 5.77, "oxygen_bond_angstrom": 2.292, "share_of_its_oxygens_on_Si": 0.27, "share_of_its_oxygens_on_Hf": 0.62}, "Nb": {"effective_coordination_number": 3.93, "oxygen_bond_angstrom": 1.873, "share_of_its_oxygens_on_Si": 0.22, "share_of_its_oxygens_on_Hf": 0.44}}, "Si_O_Si_bridges": 44, "oxygens_on_one_Si": 8, "O_O_bonds": 0}, "structure_from_the_learned_potentials": {"cell_angstrom": [10.5, 10.5, 29.0], "elements": "O O O O Si O O Si Si Si O O Si O O O O Si Si O O O O O Si Si O Si O O O O O Si Si Si O Si Si Si Si O O O O O O Si O O O O O O O O O O Si Si Si O O Si O O Si O O O Si O O O Hf O O Hf O O O Hf O O Hf O Hf Hf O O O O Hf Hf Hf O O O Hf Hf O O O O O O O Hf Hf Hf Hf O O Hf Hf O O O O Hf O O Hf Hf O Hf O Hf O O O Hf O O O O O O Hf O O O O O O O Dy O O O Nb O Dy Dy O O Nb O Dy O O O O Dy Dy O", "tags": "0100101111100111011011101001101010000000011100100110101000010000011011102121121212222122211211122112222222111111122211111211211212121212222212111111111111111111111111", "positions_angstrom": [[6.782, 2.084, 7.407], [9.15, 8.2, 10.867], [2.41, 1.189, 8.204], [6.141, 0.869, 5.167], [1.84, 6.945, 11.447], [6.708, 7.78, 6.435], [6.062, 4.684, 11.422], [10.405, 0.802, 11.517], [0.177, 5.367, 9.645], [5.792, 6.165, 10.946], [2.759, 3.017, 12.238], [4.824, 8.987, 5.288], [7.979, 6.825, 6.853], [5.316, 1.308, 12.469], [4.701, 6.164, 9.725], [1.062, 6.693, 10.061], [10.348, 5.186, 8.089], [2.396, 0.43, 9.646], [8.475, 7.143, 9.81], [9.706, 1.882, 7.809], [1.297, 0.916, 10.713], [7.601, 6.91, 18.067], [9.19, 5.72, 10.19], [5.014, 4.557, 7.604], [5.187, 0.523, 11.044], [10.426, 5.354, 6.473], [1.465, 5.712, 6.021], [0.152, 2.298, 14.246], [2.149, 9.377, 9.224], [2.702, 5.34, 8.299], [0.91, 4.08, 10.33], [10.083, 3.88, 5.917], [10.287, 1.972, 12.658], [9.359, 0.531, 8.644], [7.016, 2.098, 5.794], [4.957, 0.007, 5.895], [5.346, 5.989, 5.345], [6.513, 0.741, 8.264], [1.21, 9.049, 7.927], [5.143, 7.518, 5.955], [9.977, 2.309, 6.263], [6.958, 7.036, 10.261], [10.291, 9.89, 12.361], [2.52, 5.519, 11.792], [9.336, 6.486, 5.978], [7.905, 10.429, 8.282], [3.747, 0.728, 10.394], [2.366, 6.455, 7.172], [0.948, 1.643, 5.928], [5.28, 9.439, 11.398], [6.18, 0.996, 9.841], [7.331, 5.355, 7.043], [0.602, 7.276, 12.513], [8.602, 1.874, 5.454], [3.632, 3.787, 9.998], [1.222, 7.476, 7.717], [6.362, 3.542, 5.394], [3.753, 7.246, 6.818], [2.174, 0.802, 6.608], [4.401, 8.386, 12.265], [5.979, 4.816, 6.324], [10.334, 9.829, 8.202], [5.356, 10.391, 7.493], [4.13, 4.898, 8.92], [1.809, 9.721, 6.58], [2.922, 8.123, 11.605], [2.372, 4.009, 11.085], [3.577, 0.885, 5.787], [9.35, 0.85, 10.26], [7.086, 4.371, 16.757], [9.778, 8.34, 12.372], [8.545, 7.534, 8.173], [7.687, 5.576, 22.006], [6.232, 1.49, 15.812], [2.435, 6.695, 22.303], [2.41, 6.842, 20.132], [9.346, 9.586, 16.311], [9.437, 1.444, 22.304], [9.486, 9.4, 19.843], [7.685, 8.102, 21.814], [2.654, 4.106, 19.591], [4.185, 4.112, 23.403], [4.177, 2.855, 21.82], [5.935, 8.068, 23.766], [2.435, 1.446, 22.304], [3.98, 4.511, 17.098], [5.937, 6.694, 22.298], [4.184, 9.361, 23.401], [2.438, 5.261, 23.833], [5.837, 6.832, 16.004], [9.456, 1.903, 20.077], [0.682, 8.102, 21.817], [7.563, 2.908, 19.657], [2.284, 5.602, 18.263], [4.056, 8.113, 19.73], [5.938, 5.26, 23.827], [0.683, 2.852, 21.822], [5.91, 1.662, 20.201], [4.297, 2.892, 19.65], [5.936, 1.444, 22.303], [9.436, 2.817, 23.775], [2.433, 8.068, 23.772], [5.935, 0.008, 23.83], [2.436, 0.01, 23.831], [4.185, 0.329, 22.011], [7.685, 2.852, 21.819], [5.904, 7.28, 20.138], [7.766, 8.154, 19.696], [9.479, 5.837, 18.17], [0.837, 2.881, 19.625], [2.617, 0.299, 18.411], [5.231, 7.008, 12.237], [2.92, 10.163, 16.371], [0.685, 9.357, 23.402], [7.686, 9.356, 23.4], [9.436, 0.007, 23.831], [4.213, 8.943, 13.781], [7.305, 9.685, 18.501], [7.606, 1.781, 17.958], [5.932, 0.399, 17.656], [4.521, 9.69, 18.613], [7.686, 0.327, 22.013], [0.863, 9.739, 15.878], [5.779, 5.641, 17.595], [9.435, 8.065, 23.769], [0.692, 8.33, 19.679], [8.553, 4.47, 19.223], [7.687, 4.11, 23.4], [0.719, 6.987, 18.186], [9.435, 5.259, 23.829], [4.232, 1.664, 18.045], [0.686, 4.109, 23.406], [2.51, 1.624, 20.156], [5.934, 2.82, 23.771], [2.413, 9.413, 19.932], [0.686, 0.326, 22.012], [0.688, 5.574, 22.013], [2.434, 2.819, 23.776], [9.438, 6.693, 22.3], [4.177, 8.104, 21.817], [9.438, 6.897, 20.076], [4.185, 5.578, 22.012], [1.578, 8.053, 15.187], [6.65, 3.573, 14.113], [0.495, 4.442, 18.4], [5.685, 9.594, 16.089], [4.851, 3.55, 12.743], [9.318, 6.301, 16.157], [0.818, 0.966, 14.877], [3.759, 2.474, 14.855], [7.401, 2.958, 15.581], [9.216, 2.582, 15.064], [7.854, 7.975, 15.804], [9.38, 0.355, 18.248], [1.807, 5.499, 16.254], [0.939, 1.613, 18.124], [2.973, 4.074, 15.4], [1.048, 3.669, 14.535], [3.991, 8.083, 15.876], [9.015, 7.91, 13.74], [3.797, 5.116, 14.244], [3.965, 6.946, 18.014], [0.905, 9.618, 17.949], [4.637, 0.526, 14.575], [0.411, 6.282, 14.737], [5.797, 4.179, 19.25]]}, "structure_after_r2SCAN": {"cell_angstrom": [10.5, 10.5, 29.0], "elements": "O O O O Si O O Si Si Si O O Si O O O O Si Si O O O O O Si Si O Si O O O O O Si Si Si O Si Si Si Si O O O O O O Si O O O O O O O O O O Si Si Si O O Si O O Si O O O Si O O O Hf O O Hf O O O Hf O O Hf O Hf Hf O O O O Hf Hf Hf O O O Hf Hf O O O O O O O Hf Hf Hf Hf O O Hf Hf O O O O Hf O O Hf Hf O Hf O Hf O O O Hf O O O O O O Hf O O O O O O O Dy O O O Nb O Dy Dy O O Nb O Dy O O O O Dy Dy O", "tags": "0100101111100111011011101001101010000000011100100110101000010000011011102121121212222122211211122112222222111111122211111211211212121212222212111111111111111111111111", "positions_angstrom": [[6.782, 2.084, 7.407], [9.227, 8.336, 10.651], [2.41, 1.189, 8.204], [6.141, 0.869, 5.167], [1.734, 6.96, 11.452], [6.708, 7.78, 6.435], [6.224, 4.566, 11.174], [10.44, 0.873, 11.466], [0.203, 5.325, 9.642], [5.891, 6.066, 10.824], [2.891, 3.014, 12.279], [4.824, 8.987, 5.288], [7.979, 6.825, 6.853], [5.452, 1.019, 12.381], [4.789, 6.175, 9.621], [1.134, 6.626, 10.018], [10.348, 5.186, 8.089], [2.42, 0.411, 9.625], [8.529, 7.159, 9.778], [9.706, 1.882, 7.809], [1.328, 0.924, 10.667], [8.027, 6.591, 17.616], [9.249, 5.75, 10.221], [5.014, 4.557, 7.604], [5.22, 0.338, 10.937], [10.426, 5.354, 6.473], [1.465, 5.712, 6.021], [0.485, 2.237, 14.126], [2.168, 9.362, 9.212], [2.702, 5.34, 8.299], [0.948, 4.053, 10.355], [10.083, 3.88, 5.917], [10.441, 2.08, 12.566], [9.359, 0.531, 8.644], [7.016, 2.098, 5.794], [4.957, 0.007, 5.895], [5.346, 5.989, 5.345], [6.513, 0.741, 8.264], [1.21, 9.049, 7.927], [5.143, 7.518, 5.955], [9.977, 2.309, 6.263], [7.038, 7.038, 10.29], [10.264, 9.981, 12.313], [2.222, 5.508, 12.062], [9.336, 6.486, 5.978], [7.905, 10.429, 8.282], [3.766, 0.704, 10.393], [2.366, 6.455, 7.172], [0.948, 1.643, 5.928], [5.277, 9.226, 11.062], [6.185, 1.0, 9.82], [7.331, 5.355, 7.043], [0.461, 7.392, 12.414], [8.602, 1.874, 5.454], [3.638, 3.908, 10.11], [1.222, 7.476, 7.717], [6.362, 3.542, 5.394], [3.753, 7.246, 6.818], [2.174, 0.802, 6.608], [4.448, 8.221, 12.031], [5.979, 4.816, 6.324], [10.334, 9.829, 8.202], [5.356, 10.391, 7.493], [4.13, 4.898, 8.92], [1.809, 9.721, 6.58], [2.918, 8.027, 11.501], [2.368, 4.031, 11.205], [3.577, 0.885, 5.787], [9.358, 0.92, 10.241], [7.439, 4.132, 16.536], [9.666, 8.467, 12.212], [8.545, 7.534, 8.173], [8.026, 5.337, 21.451], [6.542, 1.255, 15.475], [2.775, 6.456, 21.748], [2.748, 6.65, 19.609], [9.713, 9.406, 15.828], [9.777, 1.204, 21.749], [9.819, 9.137, 19.353], [8.024, 7.863, 21.259], [2.876, 3.928, 19.225], [4.525, 3.872, 22.848], [4.516, 2.616, 21.265], [6.275, 7.829, 23.211], [2.774, 1.207, 21.749], [4.294, 4.172, 16.965], [6.277, 6.455, 21.743], [4.524, 9.122, 22.846], [2.778, 5.022, 23.278], [6.145, 6.562, 15.648], [9.769, 1.527, 19.615], [1.022, 7.862, 21.262], [7.935, 2.732, 19.148], [2.685, 5.422, 17.854], [4.406, 7.949, 19.238], [6.278, 5.021, 23.272], [1.023, 2.613, 21.267], [6.255, 1.443, 19.603], [4.582, 2.765, 19.064], [6.276, 1.205, 21.748], [9.776, 2.577, 23.22], [2.772, 7.829, 23.217], [6.275, -0.231, 23.274], [2.776, -0.229, 23.276], [4.524, 0.09, 21.456], [8.024, 2.613, 21.264], [6.256, 6.995, 19.542], [8.16, 7.902, 19.188], [9.923, 5.541, 17.612], [0.998, 2.783, 19.023], [2.925, 0.124, 17.986], [5.205, 6.808, 12.102], [3.257, 9.88, 15.98], [1.025, 9.118, 22.846], [8.026, 9.117, 22.845], [9.776, -0.232, 23.276], [4.386, 8.793, 13.524], [7.7, 9.384, 17.936], [7.982, 1.575, 17.495], [6.3, 0.197, 17.312], [4.885, 9.577, 18.291], [8.026, 0.088, 21.458], [1.198, 9.575, 15.419], [6.203, 5.558, 17.321], [9.774, 7.826, 23.214], [1.033, 8.11, 19.158], [9.523, 3.936, 18.841], [8.027, 3.871, 22.844], [1.051, 6.751, 17.668], [9.774, 5.02, 23.274], [4.535, 1.458, 17.537], [1.026, 3.87, 22.851], [2.813, 1.459, 19.61], [6.274, 2.58, 23.216], [2.733, 9.197, 19.456], [1.026, 0.086, 21.456], [1.027, 5.335, 21.458], [2.774, 2.58, 23.221], [9.777, 6.454, 21.744], [4.517, 7.865, 21.262], [9.794, 6.62, 19.54], [4.524, 5.339, 21.457], [1.86, 7.922, 14.666], [7.033, 3.319, 13.818], [1.062, 4.213, 17.484], [6.015, 9.318, 15.779], [5.156, 3.271, 12.481], [9.707, 6.073, 15.658], [1.24, 0.873, 14.532], [4.02, 2.235, 14.687], [7.729, 2.723, 15.329], [9.599, 2.409, 15.026], [8.03, 7.923, 15.435], [9.732, 0.124, 17.773], [2.631, 5.712, 15.739], [1.21, 1.421, 17.634], [3.399, 3.881, 15.142], [1.385, 3.603, 14.479], [4.168, 7.661, 15.441], [8.635, 8.095, 13.359], [4.405, 4.776, 13.991], [4.362, 6.762, 17.586], [1.226, 9.412, 17.491], [4.833, 0.242, 14.447], [0.898, 5.993, 14.386], [6.259, 4.01, 18.93]]}, "notes_on_the_results": {"known_limit": "Where our DFT code holds a lanthanide's 4f shell in the core, it uses pslibrary's PAW files with an added f projector. That projector was set by agreement with VASP, so a repeat in VASP isn't wholly independent. "}, "run_times": ["melt and quench of 2 cells with the learned potential PET-MAD, 64 runs (166 atoms): 2,020 to 5,031 s each on 4 vCPUs (AMD EPYC, Intel Xeon).", "r²SCAN relaxation in our DFT code, 128 runs (166 atoms): 117 to 952 s each on 16 vCPUs (AMD EPYC, Intel Xeon).", "HSE06 single point in our DFT code, 4 runs (166 atoms): 514 to 1,185 s each on 16 vCPUs (AMD EPYC, Intel Xeon)."]}